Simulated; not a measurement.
{"formula": "GaAl7O12", "space_group": "R-3", "property": "point defect", "of": {"defect": "Si on Al's site", "site": ["Al", "6c", 0, 0, 0.3511]}, "method": {"name": "r²SCAN supercell at one k-point, searched from several starting structures in PBEsol, relaxed in VASP, given its energies by single points in our DFT code, corrected for its size, and set against HSE06's band edges, with VASP's changes of energy in a larger supercell of 160 atoms", "program": "VASP 6.6.1 for the supercells' structures, with our DFT code for their energies, our DFT code for the band edges and the permittivity, and pydefect 0.10.1 for the correction", "known_error": "Twenty donors' levels were 0.15 eV from measured ones on average, but the seven deeper than 0.1 eV were 0.4 off and the worst 1.4; formation energies were 0.5 eV off for Schottky and Frenkel pairs, nearly all in halides, and a like calculation of neutral oxygen vacancies was 0.8 eV off; those tests had no larger supercell. All those tests but the oxygen vacancies' had VASP's energies for the supercells, and not our DFT code's. The cells weren't relaxed again in our DFT code, which would usually change the energies only slightly."}, "notes": ["Only the nearest neighbours are listed, so longer bonds may be left out. An element's sites are numbered in the order in which the structure lists them. HSE06 often makes so wide a gap too narrow, by a few tenths of an eV or, in the widest, by over 2 eV, so levels may lie further from one edge or both than is given, and one just inside the true gap may be missed. The edges' error also passes into the formation energies of charged states, and of those with a shallow or localised carrier.", "The remaining notes are on the crystal's structure and ground state.", "The gap in r²SCAN is typically 20 to 30% too narrow, by our tests."], "caution": "Some of these results are doubtful; see the notes after them.", "structure": {"cell": {"a": 9.575, "c": 13.056}, "sites": [["Ga", "6c", 0, 0, 0.1435], ["Al", "6c", 0, 0, 0.3511], ["Al", "18f", 0.0017, 0.5011, 0.1475], ["Al", "18f", 0.0024, 0.5004, 0.3514], ["O", "18f", 0.0005, 0.347, 0.7513], ["O", "18f", 0.0025, 0.1565, 0.2523], ["O", "18f", 0.0138, 0.179, 0.5833], ["O", "18f", 0.0139, 0.8276, 0.0815]], "relaxed_in": "r²SCAN", "starting_structure": "an ordered model of a disordered alloy, made by putting other elements into a structure from the Materials Project or the Crystallography Open Database and relaxing it with the learned potential PET-OMat"}, "values": {"host_band_gap_eV": 7.4, "stable_charges": [1, 0], "further_charges_may_be_stable": true, "transition_levels": [{"charges": "+1/0", "above_valence_band_eV": null, "below_conduction_band_eV": null}], "formation_energy_with_fermi_level_at_valence_band_top_eV": {"+1": -2.88, "0": null, "-1": 10.99}, "formation_energy_with_fermi_level_in_mid_gap_eV": 0.82, "growth_for_these_energies": {"favours_the_defect": "most", "chemical_potentials_from_elements_at_0_K_eV": {"Si": -2.4, "Al": -3.23}, "in_equilibrium_with": ["the phases into which the crystal would decompose, in its place", "solid Al₂O₃ from the Materials Project", "solid GaO from our own calculations", "solid Al₂SiO₅ from the Materials Project"]}, "unpaired_electrons": {"+1": 0, "0": 1}}, "ground_state": {"method": "r²SCAN", "program": "our DFT code", "energy_above_hull_meV_per_atom": 8, "magnetic_order": "none"}, "notes_on_the_results": {"notes": ["Charges from +1 to −1 were calculated, in a supercell of 80 atoms whose images lie 9.6 Å apart. There, at one mean-value k-point, away from Γ, VASP relaxed 69 defect structures with PBEsol, and then, with r²SCAN, the best at each charge that the defect held. A relaxation stops, often at its first step in the second functional, once it is predicted to gain under 4 meV more in the first or 8 meV in the second, and that gain is counted. One that runs out of steps may have up to 50 meV left. The size correction (after Kumagai and Oba) uses a static permittivity of 9.6 to 12.0 by axis. Each of three sites of Al had its own search through the charges. The numbers here are for the site Al1, on which the defect costs least in r²SCAN, to within 0.05 eV, at a charge of 0.", "Aligned by the mean electrostatic potential, HSE06's valence-band top lies 0.88 eV below r²SCAN's, and its conduction-band bottom 0.15 eV above r²SCAN's, whose gap is 6.37 eV with the supercell's settings. Unless it is said below, a deep level stays put while those edges move, so its depth changes by that edge's shift.", "The formation energies and levels are from single points in our DFT code with r²SCAN, at the same k-point, on the structures that VASP relaxed: the perfect cell's and the defect's at charges of +1, 0 and −1, and also as the trapped electron distorts it. The elements' energies are our DFT code's too, as the chemical potentials are. The structures, the spins, the orbitals that decide which states count, the changes in the larger supercell and the relaxation that follows a capture are VASP's. So are r²SCAN's own gap and band edges above. Any other structure's energy is VASP's, plus the two codes' difference at the nearest of those charges.", "With r²SCAN, VASP also relaxed the states that are stable or nearly so in a larger supercell, of 160 atoms whose images lie 11.9 Å apart, and corrected them likewise. That changed their energies by −0.04 eV at +1, −0.05 eV at 0 with the electron trapped and +0.40 eV at −1. The results include those changes, while the structures, the relaxation that follows a capture and any other state's energy are the first cell's. Counting from the valence-band top, the first cell alone gave (+1/0) at 6.26 eV; (0/−1) unsettled at 7.19 eV. Not all of that is settled.", "It isn't known whether the defect can turn negative.", "At a charge of +1, it has 6 O at 1.78 to 1.87 Å, where Al had 6 O at 1.86 to 1.97 Å. At a charge of 0 the defect has the localised electron. 49% of its orbital is on one Ga, with 32% in all on three O nearby. The Ga's 6 bonds to O, of 1.89 to 2.10 Å, lengthen by between 0.09 and 0.26 Å. The Ga moves 0.26 Å relative to those neighbours.", "At a charge of −1 it or the atoms near it can rearrange, but the best such structure that was found misses being stable by 0.23 eV where it comes nearest: it has 6 O at 1.71 to 1.89 Å, where Al had 6 O at 1.86 to 1.97 Å.", "These energies put the crystal 8 meV per atom above its competing phases of other formulas, which is within the functional's error, so it is taken as level with them, which narrows the chemical potentials' range or fixes them.", "The following capture's numbers are only for information, and aren't settled, since the energy of one of its two charges isn't. At a charge of 0 the defect can capture a hole from the valence-band top, which frees 6.24 eV. The atoms then move, by 2.5 amu^½ Å in mass-weighted distance, and give 1.84 eV to phonons, so the emission peaks at 4.40 eV. Of that relaxation, 0.43 eV is the correction for the cell's size, mostly for the ions' polarisation beyond it. The motion and its forces are only those within the cell. By the forces that set off that motion, the phonons' mean energy is 75 meV, and so the Huang–Rhys factor is 25. That makes the band 0.88 eV wide at half its height in the cold, and 0.92 eV at 300 K. The two states' parabolas cross 2.6 eV up, which is the classical barrier to capture without light. Any error in HSE06's gap passes into these energies.", "The levels on the other sites are only for information, and are from r²SCAN's energies in the first supercell, counted from HSE06's valence-band top. On Al3 it costs as much in mid-gap, and has (+1/0) at 6.34 eV; (0/−2) unsettled at 7.33 eV; (−2/−3) at 7.35 eV. On Al2 it costs 0.07 eV more in mid-gap, and has (+1/0) at 6.37 eV.", "At a charge of 0 the electron is loosely trapped. In our tests such ones came out up to 1.1 eV deeper than in HSE06, so that charge's energy and levels aren't settled.", "These numbers aren't settled, and are only for information. With the Fermi level at the valence-band top, the formation energy came out at 3.36 eV at a charge of 0. A localised carrier's energy is from an orbital of the distorted cell without it, and moves with its band edge from r²SCAN to HSE06. Counted from the valence-band top, the runs put the level (+1/0) at 6.24 eV.", "O₂ is taken as no richer than at 1000 K and 1 bar, and all else is at 0 K. With the Fermi level less than 2.88 eV above the valence-band top its energy is below zero, so it would form until it had pushed the Fermi level back."]}, "run_times": {"this_property": ["Our DFT code, r²SCAN single point, 6 runs: from 17 s (80 atoms, 1 k-point) to 69 s (80 atoms, 1 k-point, spin-polarised) on 4 vCPUs, summing to 3.7 min.", "Our DFT code, HSE06 single point with band energies (40 atoms, 3×3×3 k-mesh, bands at 4 k-points): 71 s on 16 vCPUs (AMD EPYC 9R45).", "Our DFT code, r²SCAN single point with band energies, 2 runs (40 atoms, 54 k-points): 31 s (bands at 4 k-points) and 54 s (bands at 12 k-points) on 4 vCPUs.", "Our DFT code, r²SCAN DFPT Γ-point phonons, permittivity and Born charges with their ground state (40 atoms, 32 k-points, further k-points of its own for the field's response): 69 s on 16 vCPUs (AMD EPYC).", "pydefect, finite-size charge corrections, 85 runs: 2 to 3 s each on 4 vCPUs, summing to 3.1 min.", "Its runs, timed or not, include those on the perfect crystal, and any on an element, but not those behind its hull of competing phases."]}}